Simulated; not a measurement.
{"material": "amorphous Sc₀.₆Zr₀.₄O₁.₂₄N₀.₃₁ on GaN", "family": "amorphous insulators on GaN and silicon carbide", "design": {"channel": "GaN", "host": "Sc", "guest": "Zr", "share": 0.4, "nitrogen": 0.2}, "what": "one periodic stack of amorphous Sc₀.₆Zr₀.₄O₁.₂₄N₀.₃₁ and GaN(0001), with two interfaces", "formula": "Ga120Sc27Zr18H18N135O63", "method": "Quenched from the melt with the learned potential PET-MAD, and partly relaxed in r²SCAN with the channel's inner planes held. The barriers use this stack's line-up, HSE06 edges for the channel, and dielectric-dependent PBE0 edges for the vibrating glass. The channel is two mirrored halves, whose backs are capped with hydrogen and face each other across a gap.", "check_against_measurements": {"summary": "Barriers for holes were compared with 18 photoemission values from three groups, mostly of simple oxides on GaN. A change of insulator within one group's values was 0.63 eV off, against 1.03 eV for predicting no change, but among the metal oxides alone it was hardly better than predicting no change. Barriers for electrons failed the same check (1.6 eV off, no better than no change), and oxynitrides, the interface's own dipole and the other properties are unchecked.", "properties": {"barrier for holes": {"bar": "missed, with an error in a change of 0.63 eV, where 0.5 was allowed and predicting no change gives 1.03", "least_change_taken_as_resolved": "0.65 eV"}}, "failed": {"barrier for electrons": "an error in a change of 1.63 eV, against a bar of 0.50 and 1.60 for predicting no change"}}, "known_limit": "Against 12 measured cases on GaN and SiC, ten of this method's conduction edges were within about 0.8 eV, as often high as low. MgO's was about 3 eV too low, and that of an oxide of Al and Ti 1.5 eV too high. So a change in the barrier for electrons between insulators was no better than predicting none.", "caveats": ["By our own rule, a cell is partly crystallised if its cations' strongest Bragg peak is over half a perfect crystal's. Glassy ones have 0.15 to 0.4 of it, and some lie between.", "The hybrid's gaps of these glasses can miss those of real films by about 2 eV either way. Silica's is 9.9 eV against a measured 8.9 (Afanas'ev and Stesmans, 2000), and MgO's barriers on GaN are 2.3 eV for holes and 0.1 for electrons, against a measured 1.2 and 2.8 (Supardan and colleagues, 2019)."], "quench_ps": 13.8, "partly_crystallised": false, "strongest_bragg_peak_of_the_cations": 0.467, "barriers_ev": {"electrons": 1.248, "holes": -0.075}, "r2scan_gap_at_one_k_point_ev": 1.586, "largest_force_left_ev_angstrom": 0.373, "structure_from_learned_potential": {"lattice_angstrom": [[9.567, 5.524, 0.0], [-9.567, 5.524, 0.0], [0.0, 0.0, 46.951]], "sites_fractional": [["Ga", 0.9967, 0.5003, 0.5979], ["Ga", 0.1685, 0.8362, 0.5959], ["Ga", 0.9975, 0.006, 0.596], ["Ga", 0.1657, 0.3354, 0.5989], ["Ga", 0.3327, 0.6682, 0.5983], ["Ga", 0.3292, 0.1669, 0.5973], ["Ga", 0.4977, 0.5032, 0.5971], ["Ga", 0.6662, 0.8358, 0.5999], ["Ga", 0.4959, 0.0003, 0.5973], ["Ga", 0.6649, 0.3361, 0.5972], ["Ga", 0.8285, 0.665, 0.597], ["Ga", 0.8324, 0.1677, 0.5972], ["N", 0.1651, 0.6662, 0.5846], ["N", 0.3322, 0.0007, 0.5828], ["N", 0.164, 0.1708, 0.5835], ["N", 0.331, 0.5022, 0.5843], ["N", 0.4985, 0.8338, 0.5847], ["N", 0.4981, 0.3369, 0.5835], ["N", 0.6649, 0.6695, 0.5842], ["N", 0.8283, 0.0005, 0.5835], ["N", 0.6645, 0.1667, 0.5843], ["N", 0.8336, 0.5024, 0.5835], ["N", 0.9984, 0.8347, 0.5847], ["N", 0.9985, 0.3351, 0.5845], ["Ga", 0.1667, 0.6662, 0.5424], ["Ga", 0.3338, 0.0005, 0.5418], ["Ga", 0.1667, 0.1678, 0.5422], ["Ga", 0.3329, 0.5001, 0.5425], ["Ga", 0.5001, 0.8333, 0.5428], ["Ga", 0.4998, 0.3339, 0.5423], ["Ga", 0.6662, 0.6673, 0.5425], ["Ga", 0.832, 0.9997, 0.5422], ["Ga", 0.6664, 0.1665, 0.5424], ["Ga", 0.8335, 0.5002, 0.5421], ["Ga", 0.9997, 0.8334, 0.5423], ["Ga", 0.0001, 0.3335, 0.5426], ["N", 0.0, 0.5, 0.5286], ["N", 0.1667, 0.8333, 0.5286], ["N", 0.0, 0.0, 0.5286], ["N", 0.1667, 0.3333, 0.5286], ["N", 0.3333, 0.6667, 0.5286], ["N", 0.3333, 0.1667, 0.5286], ["N", 0.5, 0.5, 0.5286], ["N", 0.6667, 0.8333, 0.5286], ["N", 0.5, 0.0, 0.5286], ["N", 0.6667, 0.3333, 0.5286], ["N", 0.8333, 0.6667, 0.5286], ["N", 0.8333, 0.1667, 0.5286], ["Ga", 0.0, 0.5, 0.487], ["Ga", 0.1667, 0.8333, 0.487], ["Ga", 0.0, 0.0, 0.487], ["Ga", 0.1667, 0.3333, 0.487], ["Ga", 0.3333, 0.6667, 0.487], ["Ga", 0.3333, 0.1667, 0.487], ["Ga", 0.5, 0.5, 0.487], ["Ga", 0.6667, 0.8333, 0.487], ["Ga", 0.5, 0.0, 0.487], ["Ga", 0.6667, 0.3333, 0.487], ["Ga", 0.8333, 0.6667, 0.487], ["Ga", 0.8333, 0.1667, 0.487], ["N", 0.1667, 0.6667, 0.4733], ["N", 0.3333, 1.0, 0.4733], ["N", 0.1667, 0.1667, 0.4733], ["N", 0.3333, 0.5, 0.4733], ["N", 0.5, 0.8333, 0.4733], ["N", 0.5, 0.3333, 0.4733], ["N", 0.6667, 0.6667, 0.4733], ["N", 0.8333, 1.0, 0.4733], ["N", 0.6667, 0.1667, 0.4733], ["N", 0.8333, 0.5, 0.4733], ["N", 0.0, 0.8333, 0.4733], ["N", 1.0, 0.3333, 0.4733], ["Ga", 0.1667, 0.6667, 0.4316], ["Ga", 0.3333, 1.0, 0.4316], ["Ga", 0.1667, 0.1667, 0.4316], ["Ga", 0.3333, 0.5, 0.4316], ["Ga", 0.5, 0.8333, 0.4316], ["Ga", 0.5, 0.3333, 0.4316], ["Ga", 0.6667, 0.6667, 0.4316], ["Ga", 0.8333, 1.0, 0.4316], ["Ga", 0.6667, 0.1667, 0.4316], ["Ga", 0.8333, 0.5, 0.4316], ["Ga", 0.0, 0.8333, 0.4316], ["Ga", 1.0, 0.3333, 0.4316], ["N", 0.0, 0.5, 0.418], ["N", 0.1667, 0.8333, 0.418], ["N", 0.0, 0.0, 0.418], ["N", 0.1667, 0.3333, 0.418], ["N", 0.3333, 0.6667, 0.418], ["N", 0.3333, 0.1667, 0.418], ["N", 0.5, 0.5, 0.418], ["N", 0.6667, 0.8333, 0.418], ["N", 0.5, 0.0, 0.418], ["N", 0.6667, 0.3333, 0.418], ["N", 0.8333, 0.6667, 0.418], ["N", 0.8333, 0.1667, 0.418], ["Ga", 0.0, 0.5, 0.3763], ["Ga", 0.1667, 0.8333, 0.3763], ["Ga", 0.0, 0.0, 0.3763], ["Ga", 0.1667, 0.3333, 0.3763], ["Ga", 0.3333, 0.6667, 0.3763], ["Ga", 0.3333, 0.1667, 0.3763], ["Ga", 0.5, 0.5, 0.3763], ["Ga", 0.6667, 0.8333, 0.3763], ["Ga", 0.5, 0.0, 0.3763], ["Ga", 0.6667, 0.3333, 0.3763], ["Ga", 0.8333, 0.6667, 0.3763], ["Ga", 0.8333, 0.1667, 0.3763], ["N", 0.1667, 0.6667, 0.3627], ["N", 0.3333, 1.0, 0.3627], ["N", 0.1667, 0.1667, 0.3627], ["N", 0.3333, 0.5, 0.3627], ["N", 0.5, 0.8333, 0.3627], ["N", 0.5, 0.3333, 0.3627], ["N", 0.6667, 0.6667, 0.3627], ["N", 0.8333, 1.0, 0.3627], ["N", 0.6667, 0.1667, 0.3627], ["N", 0.8333, 0.5, 0.3627], ["N", 0.0, 0.8333, 0.3627], ["N", 1.0, 0.3333, 0.3627], ["H", 0.3333, 1.0, 0.341], ["H", 0.1667, 0.1667, 0.341], ["H", 0.3333, 0.5, 0.341], ["H", 0.5, 0.8333, 0.341], ["H", 0.6667, 0.6667, 0.341], ["H", 0.6667, 0.1667, 0.341], ["H", 0.8333, 0.5, 0.341], ["H", 0.0, 0.8333, 0.341], ["H", 1.0, 0.3333, 0.341], ["Ga", 0.0046, 0.5, 0.9997], ["Ga", 0.1703, 0.8281, 0.0047], ["Ga", 0.0059, 0.0007, 0.0011], ["Ga", 0.1739, 0.3386, 0.001], ["Ga", 0.3421, 0.6804, 0.9984], ["Ga", 0.3382, 0.1696, 0.0075], ["Ga", 0.505, 0.5052, 0.9993], ["Ga", 0.6757, 0.8337, 0.9997], ["Ga", 0.485, 0.971, 0.9969], ["Ga", 0.6723, 0.331, 0.9981], ["Ga", 0.835, 0.6619, 0.0004], ["Ga", 0.8368, 0.1648, 0.0004], ["N", 0.1698, 0.6644, 0.0152], ["N", 0.3357, 0.9994, 0.0129], ["N", 0.172, 0.17, 0.0146], ["N", 0.3379, 0.5084, 0.0131], ["N", 0.5123, 0.8315, 0.0153], ["N", 0.5067, 0.3355, 0.013], ["N", 0.6732, 0.668, 0.0143], ["N", 0.8391, 0.0005, 0.0141], ["N", 0.658, 0.1534, 0.0105], ["N", 0.8358, 0.4958, 0.014], ["N", 0.0042, 0.831, 0.0136], ["N", 0.0026, 0.3321, 0.014], ["Ga", 0.167, 0.6646, 0.0563], ["Ga", 0.3349, 0.9991, 0.0565], ["Ga", 0.1655, 0.1674, 0.0565], ["Ga", 0.3345, 0.5023, 0.0548], ["Ga", 0.5018, 0.8328, 0.0557], ["Ga", 0.5037, 0.3366, 0.0557], ["Ga", 0.6675, 0.6677, 0.0553], ["Ga", 0.8327, 0.9996, 0.0554], ["Ga", 0.665, 0.1642, 0.0538], ["Ga", 0.8339, 0.4995, 0.0552], ["Ga", 0.9992, 0.8324, 0.0558], ["Ga", 0.0, 0.3333, 0.0554], ["N", 0.0, 0.5, 0.0689], ["N", 0.1667, 0.8333, 0.0689], ["N", 0.0, 0.0, 0.0689], ["N", 0.1667, 0.3333, 0.0689], ["N", 0.3333, 0.6667, 0.0689], ["N", 0.3333, 0.1667, 0.0689], ["N", 0.5, 0.5, 0.0689], ["N", 0.6667, 0.8333, 0.0689], ["N", 0.5, 0.0, 0.0689], ["N", 0.6667, 0.3333, 0.0689], ["N", 0.8333, 0.6667, 0.0689], ["N", 0.8333, 0.1667, 0.0689], ["Ga", 0.0, 0.5, 0.1106], ["Ga", 0.1667, 0.8333, 0.1106], ["Ga", 0.0, 0.0, 0.1106], ["Ga", 0.1667, 0.3333, 0.1106], ["Ga", 0.3333, 0.6667, 0.1106], ["Ga", 0.3333, 0.1667, 0.1106], ["Ga", 0.5, 0.5, 0.1106], ["Ga", 0.6667, 0.8333, 0.1106], ["Ga", 0.5, 0.0, 0.1106], ["Ga", 0.6667, 0.3333, 0.1106], ["Ga", 0.8333, 0.6667, 0.1106], ["Ga", 0.8333, 0.1667, 0.1106], ["N", 0.1667, 0.6667, 0.1243], ["N", 0.3333, 1.0, 0.1243], ["N", 0.1667, 0.1667, 0.1243], ["N", 0.3333, 0.5, 0.1243], ["N", 0.5, 0.8333, 0.1243], ["N", 0.5, 0.3333, 0.1243], ["N", 0.6667, 0.6667, 0.1243], ["N", 0.8333, 1.0, 0.1243], ["N", 0.6667, 0.1667, 0.1243], ["N", 0.8333, 0.5, 0.1243], ["N", 0.0, 0.8333, 0.1243], ["N", 1.0, 0.3333, 0.1243], ["Ga", 0.1667, 0.6667, 0.1659], ["Ga", 0.3333, 1.0, 0.1659], ["Ga", 0.1667, 0.1667, 0.1659], ["Ga", 0.3333, 0.5, 0.1659], ["Ga", 0.5, 0.8333, 0.1659], ["Ga", 0.5, 0.3333, 0.1659], ["Ga", 0.6667, 0.6667, 0.1659], ["Ga", 0.8333, 1.0, 0.1659], ["Ga", 0.6667, 0.1667, 0.1659], ["Ga", 0.8333, 0.5, 0.1659], ["Ga", 0.0, 0.8333, 0.1659], ["Ga", 1.0, 0.3333, 0.1659], ["N", 0.0, 0.5, 0.1796], ["N", 0.1667, 0.8333, 0.1796], ["N", 0.0, 0.0, 0.1796], ["N", 0.1667, 0.3333, 0.1796], ["N", 0.3333, 0.6667, 0.1796], ["N", 0.3333, 0.1667, 0.1796], ["N", 0.5, 0.5, 0.1796], ["N", 0.6667, 0.8333, 0.1796], ["N", 0.5, 0.0, 0.1796], ["N", 0.6667, 0.3333, 0.1796], ["N", 0.8333, 0.6667, 0.1796], ["N", 0.8333, 0.1667, 0.1796], ["Ga", 0.0, 0.5, 0.2213], ["Ga", 0.1667, 0.8333, 0.2213], ["Ga", 0.0, 0.0, 0.2213], ["Ga", 0.1667, 0.3333, 0.2213], ["Ga", 0.3333, 0.6667, 0.2213], ["Ga", 0.3333, 0.1667, 0.2213], ["Ga", 0.5, 0.5, 0.2213], ["Ga", 0.6667, 0.8333, 0.2213], ["Ga", 0.5, 0.0, 0.2213], ["Ga", 0.6667, 0.3333, 0.2213], ["Ga", 0.8333, 0.6667, 0.2213], ["Ga", 0.8333, 0.1667, 0.2213], ["N", 0.1667, 0.6667, 0.2349], ["N", 0.3333, 1.0, 0.2349], ["N", 0.1667, 0.1667, 0.2349], ["N", 0.3333, 0.5, 0.2349], ["N", 0.5, 0.8333, 0.2349], ["N", 0.5, 0.3333, 0.2349], ["N", 0.6667, 0.6667, 0.2349], ["N", 0.8333, 1.0, 0.2349], ["N", 0.6667, 0.1667, 0.2349], ["N", 0.8333, 0.5, 0.2349], ["N", 0.0, 0.8333, 0.2349], ["N", 1.0, 0.3333, 0.2349], ["H", 0.3333, 1.0, 0.2566], ["H", 0.1667, 0.1667, 0.2566], ["H", 0.3333, 0.5, 0.2566], ["H", 0.5, 0.8333, 0.2566], ["H", 0.6667, 0.6667, 0.2566], ["H", 0.6667, 0.1667, 0.2566], ["H", 0.8333, 0.5, 0.2566], ["H", 0.0, 0.8333, 0.2566], ["H", 1.0, 0.3333, 0.2566], ["O", 0.7236, 0.5927, 0.7932], ["N", 0.0314, 0.5162, 0.96], ["O", 0.0179, 0.7179, 0.7912], ["N", 0.671, 0.3442, 0.6368], ["Zr", 0.5413, 0.5136, 0.8137], ["O", 0.3271, 0.672, 0.6392], ["Zr", 0.928, 0.3231, 0.7801], ["Sc", 0.8145, 0.4916, 0.6632], ["O", 0.0173, 0.7411, 0.8499], ["O", 0.51, 0.6735, 0.9133], ["O", 0.0576, 0.2641, 0.8619], ["O", 0.8382, 0.1714, 0.6379], ["O", 0.1477, 0.9851, 0.6873], ["O", 0.8275, 0.6519, 0.9614], ["Zr", 0.5134, 0.8468, 0.665], ["O", 0.2188, 0.6276, 0.8502], ["Sc", 0.6629, 0.1735, 0.6562], ["Zr", 0.9771, 0.8158, 0.7136], ["N", 0.3285, 0.1586, 0.6362], ["O", 0.8499, 0.4287, 0.802], ["O", 0.5052, 0.0555, 0.925], ["O", 0.5186, 0.0505, 0.7427], ["O", 0.2427, 0.6892, 0.7967], ["Sc", 0.372, 0.9998, 0.8902], ["Zr", 0.6741, 0.6609, 0.9362], ["O", 0.0191, 0.1766, 0.9128], ["O", 0.8599, 0.1756, 0.9606], ["Zr", 0.883, 0.9989, 0.9346], ["Sc", 0.803, 0.5154, 0.7629], ["Zr", 0.9987, 0.1462, 0.8251], ["O", 0.4952, 0.6706, 0.6868], ["O", 0.8263, 0.666, 0.6375], ["O", 0.8503, 0.8344, 0.6829], ["Sc", 0.0001, 0.8491, 0.6515], ["O", 0.5011, 0.1851, 0.6851], ["O", 0.0305, 0.6868, 0.9164], ["Sc", 0.7004, 0.1742, 0.7178], ["N", 0.5176, 0.5215, 0.9604], ["O", 0.6487, 0.4921, 0.6837], ["Sc", 0.4852, 0.1758, 0.7679], ["Zr", 0.6577, 0.0853, 0.8304], ["O", 0.1896, 0.3451, 0.9617], ["N", 0.257, 0.9832, 0.7987], ["O", 0.6484, 0.3335, 0.7443], ["O", 0.693, 0.8468, 0.959], ["O", 0.3322, 0.7238, 0.7402], ["O", 0.7056, 0.3379, 0.9597], ["O", 0.4912, 0.9964, 0.6378], ["Sc", 0.1899, 0.2009, 0.8817], ["O", 0.4911, 0.5098, 0.6379], ["O", 0.8554, 0.8348, 0.9111], ["N", 0.6596, 0.0173, 0.6872], ["O", 0.0009, 0.6862, 0.6825], ["Zr", 0.5487, 0.405, 0.8823], ["O", 0.6647, 0.837, 0.7563], ["Sc", 0.5191, 0.8691, 0.928], ["O", 0.2053, 0.5164, 0.9165], ["Zr", 0.1594, 0.6654, 0.6634], ["Zr", 0.3411, 0.6194, 0.8819], ["N", 0.3505, 0.7921, 0.9015], ["O", 0.1552, 0.8401, 0.7396], ["Zr", 0.1591, 0.175, 0.7078], ["Zr", 0.2054, 0.8027, 0.827], ["O", 0.0033, 0.1717, 0.6855], ["O", 0.0139, 0.0064, 0.9632], ["O", 0.9735, 0.4892, 0.7518], ["Sc", 0.3525, 0.8998, 0.7247], ["O", 0.1813, 0.9973, 0.8939], ["Zr", 0.0332, 0.3537, 0.939], ["N", 0.8135, 0.1224, 0.7984], ["O", 0.9963, 0.5063, 0.6389], ["N", 0.6561, 0.5073, 0.8475], ["N", 0.3862, 0.9567, 0.8469], ["N", 0.3606, 0.3904, 0.8946], ["O", 0.9678, 0.9923, 0.7944], ["O", 0.8473, 0.1787, 0.7436], ["O", 0.165, 0.3609, 0.6379], ["O", 0.1619, 0.5063, 0.6834], ["Sc", 0.0806, 0.9122, 0.7765], ["O", 0.3378, 0.3302, 0.6872], ["Sc", 0.5129, 0.3532, 0.7142], ["Zr", 0.483, 0.6685, 0.7462], ["O", 0.7266, 0.03, 0.9138], ["Sc", 0.198, 0.6914, 0.934], ["Sc", 0.8357, 0.0064, 0.6634], ["O", 0.1534, 0.2845, 0.7398], ["Sc", 0.6606, 0.669, 0.6636], ["N", 0.3669, 0.8125, 0.9666], ["Sc", 0.0003, 0.3313, 0.6635], ["Sc", 0.7005, 0.1867, 0.9349], ["Sc", 0.8496, 0.5845, 0.8248], ["Sc", 0.3258, 0.0207, 0.6614], ["O", 0.3242, 0.8394, 0.684], ["O", 0.817, 0.3235, 0.6847], ["N", 0.1014, 0.3423, 0.801], ["Sc", 0.3554, 0.4621, 0.9341], ["O", 0.7286, 0.2173, 0.86], ["O", 0.427, 0.3138, 0.7986], ["Zr", 0.8426, 0.01, 0.7631], ["N", 0.4097, 0.5618, 0.7839], ["O", 0.9749, 0.9957, 0.6351], ["O", 0.8458, 0.6712, 0.7378], ["Zr", 0.3686, 0.1298, 0.8287], ["Sc", 0.4879, 0.328, 0.653], ["Sc", 0.3166, 0.351, 0.7641], ["O", 0.3506, 0.2041, 0.741], ["O", 0.1675, 0.833, 0.6365], ["Sc", 0.1352, 0.6691, 0.7613], ["O", 0.1877, 0.1433, 0.8403], ["N", 0.6624, 0.8372, 0.6404], ["Sc", 0.3252, 0.4923, 0.6643], ["O", 0.8685, 0.3361, 0.9136], ["O", 0.4175, 0.5614, 0.8431], ["O", 0.0, 0.9851, 0.738], ["O", 0.8142, 0.0378, 0.8502], ["O", 0.5581, 0.1667, 0.8071], ["Sc", 0.8616, 0.5175, 0.9367], ["Zr", 0.2605, 0.5345, 0.8151], ["Sc", 0.0094, 0.814, 0.8903], ["O", 0.6986, 0.514, 0.9123], ["O", 0.4739, 0.4879, 0.7362], ["O", 0.4427, 0.202, 0.8723], ["Sc", 0.8673, 0.1795, 0.8814]]}, "structure_after_r2scan": {"lattice_angstrom": [[9.567, 5.524, 0.0], [-9.567, 5.524, 0.0], [0.0, 0.0, 46.951]], "sites_fractional": [["Ga", 0.9947, 0.4981, 0.5982], ["Ga", 0.1662, 0.8338, 0.5963], ["Ga", 0.9959, 0.0031, 0.5963], ["Ga", 0.1638, 0.3336, 0.5987], ["Ga", 0.3303, 0.6658, 0.5982], ["Ga", 0.328, 0.1648, 0.5977], ["Ga", 0.4957, 0.5, 0.5972], ["Ga", 0.6647, 0.8336, 0.5997], ["Ga", 0.4937, 0.9973, 0.597], ["Ga", 0.6632, 0.3344, 0.5974], ["Ga", 0.827, 0.6628, 0.5972], ["Ga", 0.8314, 0.1654, 0.5972], ["N", 0.163, 0.6643, 0.5845], ["N", 0.3301, 0.9981, 0.5829], ["N", 0.1624, 0.1685, 0.5837], ["N", 0.3297, 0.5004, 0.5843], ["N", 0.4967, 0.8313, 0.5845], ["N", 0.4963, 0.3345, 0.5834], ["N", 0.6632, 0.6668, 0.5843], ["N", 0.8277, 0.9989, 0.5834], ["N", 0.6632, 0.1646, 0.5843], ["N", 0.8323, 0.5006, 0.5835], ["N", 0.9968, 0.8326, 0.5846], ["N", 0.9968, 0.3336, 0.5844], ["Ga", 0.1663, 0.666, 0.5426], ["Ga", 0.3334, 0.0002, 0.5419], ["Ga", 0.1665, 0.1675, 0.5424], ["Ga", 0.3328, 0.4999, 0.5426], ["Ga", 0.4999, 0.833, 0.5428], ["Ga", 0.4996, 0.3336, 0.5424], ["Ga", 0.6661, 0.6669, 0.5427], ["Ga", 0.832, 0.9996, 0.5423], ["Ga", 0.6663, 0.1664, 0.5426], ["Ga", 0.8334, 0.5001, 0.5423], ["Ga", 0.9995, 0.8331, 0.5425], ["Ga", 0.9999, 0.3334, 0.5427], ["N", 0.0, 0.5, 0.5286], ["N", 0.1667, 0.8333, 0.5286], ["N", 0.0, 0.0, 0.5286], ["N", 0.1667, 0.3333, 0.5286], ["N", 0.3333, 0.6667, 0.5286], ["N", 0.3333, 0.1667, 0.5286], ["N", 0.5, 0.5, 0.5286], ["N", 0.6667, 0.8333, 0.5286], ["N", 0.5, 0.0, 0.5286], ["N", 0.6667, 0.3333, 0.5286], ["N", 0.8333, 0.6667, 0.5286], ["N", 0.8333, 0.1667, 0.5286], ["Ga", 0.0, 0.5, 0.487], ["Ga", 0.1667, 0.8333, 0.487], ["Ga", 0.0, 0.0, 0.487], ["Ga", 0.1667, 0.3333, 0.487], ["Ga", 0.3333, 0.6667, 0.487], ["Ga", 0.3333, 0.1667, 0.487], ["Ga", 0.5, 0.5, 0.487], ["Ga", 0.6667, 0.8333, 0.487], ["Ga", 0.5, 0.0, 0.487], ["Ga", 0.6667, 0.3333, 0.487], ["Ga", 0.8333, 0.6667, 0.487], ["Ga", 0.8333, 0.1667, 0.487], ["N", 0.1667, 0.6667, 0.4733], ["N", 0.3333, 1.0, 0.4733], ["N", 0.1667, 0.1667, 0.4733], ["N", 0.3333, 0.5, 0.4733], ["N", 0.5, 0.8333, 0.4733], ["N", 0.5, 0.3333, 0.4733], ["N", 0.6667, 0.6667, 0.4733], ["N", 0.8333, 1.0, 0.4733], ["N", 0.6667, 0.1667, 0.4733], ["N", 0.8333, 0.5, 0.4733], ["N", 0.0, 0.8333, 0.4733], ["N", 1.0, 0.3333, 0.4733], ["Ga", 0.1667, 0.6667, 0.4316], ["Ga", 0.3333, 1.0, 0.4316], ["Ga", 0.1667, 0.1667, 0.4316], ["Ga", 0.3333, 0.5, 0.4316], ["Ga", 0.5, 0.8333, 0.4316], ["Ga", 0.5, 0.3333, 0.4316], ["Ga", 0.6667, 0.6667, 0.4316], ["Ga", 0.8333, 1.0, 0.4316], ["Ga", 0.6667, 0.1667, 0.4316], ["Ga", 0.8333, 0.5, 0.4316], ["Ga", 0.0, 0.8333, 0.4316], ["Ga", 1.0, 0.3333, 0.4316], ["N", 0.0, 0.5, 0.418], ["N", 0.1667, 0.8333, 0.418], ["N", 0.0, 0.0, 0.418], ["N", 0.1667, 0.3333, 0.418], ["N", 0.3333, 0.6667, 0.418], ["N", 0.3333, 0.1667, 0.418], ["N", 0.5, 0.5, 0.418], ["N", 0.6667, 0.8333, 0.418], ["N", 0.5, 0.0, 0.418], ["N", 0.6667, 0.3333, 0.418], ["N", 0.8333, 0.6667, 0.418], ["N", 0.8333, 0.1667, 0.418], ["Ga", 0.0, 0.5, 0.3763], ["Ga", 0.1667, 0.8333, 0.3763], ["Ga", 0.0, 0.0, 0.3763], ["Ga", 0.1667, 0.3333, 0.3763], ["Ga", 0.3333, 0.6667, 0.3763], ["Ga", 0.3333, 0.1667, 0.3763], ["Ga", 0.5, 0.5, 0.3763], ["Ga", 0.6667, 0.8333, 0.3763], ["Ga", 0.5, 0.0, 0.3763], ["Ga", 0.6667, 0.3333, 0.3763], ["Ga", 0.8333, 0.6667, 0.3763], ["Ga", 0.8333, 0.1667, 0.3763], ["N", 0.1667, 0.6667, 0.3627], ["N", 0.3333, 1.0, 0.3627], ["N", 0.1667, 0.1667, 0.3627], ["N", 0.3333, 0.5, 0.3627], ["N", 0.5, 0.8333, 0.3627], ["N", 0.5, 0.3333, 0.3627], ["N", 0.6667, 0.6667, 0.3627], ["N", 0.8333, 1.0, 0.3627], ["N", 0.6667, 0.1667, 0.3627], ["N", 0.8333, 0.5, 0.3627], ["N", 0.0, 0.8333, 0.3627], ["N", 1.0, 0.3333, 0.3627], ["H", 0.3333, 1.0, 0.341], ["H", 0.1667, 0.1667, 0.341], ["H", 0.3333, 0.5, 0.341], ["H", 0.5, 0.8333, 0.341], ["H", 0.6667, 0.6667, 0.341], ["H", 0.6667, 0.1667, 0.341], ["H", 0.8333, 0.5, 0.341], ["H", 0.0, 0.8333, 0.341], ["H", 1.0, 0.3333, 0.341], ["Ga", 0.0007, 0.497, 0.0001], ["Ga", 0.1795, 0.8231, 0.9996], ["Ga", 0.0028, 0.9961, 0.9993], ["Ga", 0.1701, 0.3347, 0.001], ["Ga", 0.3329, 0.6749, 0.9999], ["Ga", 0.3359, 0.1676, 0.0071], ["Ga", 0.5027, 0.5026, 0.9988], ["Ga", 0.6721, 0.8311, 0.9991], ["Ga", 0.4819, 0.9732, 0.9979], ["Ga", 0.6692, 0.3294, 0.9982], ["Ga", 0.835, 0.6622, 0.9998], ["Ga", 0.8333, 0.1604, 0.0002], ["N", 0.1631, 0.6582, 0.0163], ["N", 0.3334, 0.9987, 0.0136], ["N", 0.1682, 0.1658, 0.014], ["N", 0.3349, 0.5047, 0.0131], ["N", 0.5082, 0.8293, 0.0147], ["N", 0.5043, 0.3336, 0.0133], ["N", 0.6715, 0.6669, 0.0139], ["N", 0.8364, 0.9966, 0.0138], ["N", 0.6576, 0.1528, 0.0109], ["N", 0.8324, 0.4944, 0.0139], ["N", 0.0093, 0.8297, 0.0117], ["N", 0.9988, 0.3278, 0.0139], ["Ga", 0.1659, 0.665, 0.0564], ["Ga", 0.3335, 0.9981, 0.0561], ["Ga", 0.1648, 0.1665, 0.056], ["Ga", 0.3339, 0.5019, 0.0547], ["Ga", 0.5018, 0.8327, 0.0555], ["Ga", 0.5032, 0.336, 0.0555], ["Ga", 0.6675, 0.6676, 0.0549], ["Ga", 0.8328, 0.9991, 0.055], ["Ga", 0.6649, 0.1642, 0.0539], ["Ga", 0.8337, 0.4997, 0.055], ["Ga", 0.0012, 0.8322, 0.0542], ["Ga", 0.9996, 0.3331, 0.0552], ["N", 0.0, 0.5, 0.0689], ["N", 0.1667, 0.8333, 0.0689], ["N", 0.0, 0.0, 0.0689], ["N", 0.1667, 0.3333, 0.0689], ["N", 0.3333, 0.6667, 0.0689], ["N", 0.3333, 0.1667, 0.0689], ["N", 0.5, 0.5, 0.0689], ["N", 0.6667, 0.8333, 0.0689], ["N", 0.5, 0.0, 0.0689], ["N", 0.6667, 0.3333, 0.0689], ["N", 0.8333, 0.6667, 0.0689], ["N", 0.8333, 0.1667, 0.0689], ["Ga", 0.0, 0.5, 0.1106], ["Ga", 0.1667, 0.8333, 0.1106], ["Ga", 0.0, 0.0, 0.1106], ["Ga", 0.1667, 0.3333, 0.1106], ["Ga", 0.3333, 0.6667, 0.1106], ["Ga", 0.3333, 0.1667, 0.1106], ["Ga", 0.5, 0.5, 0.1106], ["Ga", 0.6667, 0.8333, 0.1106], ["Ga", 0.5, 0.0, 0.1106], ["Ga", 0.6667, 0.3333, 0.1106], ["Ga", 0.8333, 0.6667, 0.1106], ["Ga", 0.8333, 0.1667, 0.1106], ["N", 0.1667, 0.6667, 0.1243], ["N", 0.3333, 1.0, 0.1243], ["N", 0.1667, 0.1667, 0.1243], ["N", 0.3333, 0.5, 0.1243], ["N", 0.5, 0.8333, 0.1243], ["N", 0.5, 0.3333, 0.1243], ["N", 0.6667, 0.6667, 0.1243], ["N", 0.8333, 1.0, 0.1243], ["N", 0.6667, 0.1667, 0.1243], ["N", 0.8333, 0.5, 0.1243], ["N", 0.0, 0.8333, 0.1243], ["N", 1.0, 0.3333, 0.1243], ["Ga", 0.1667, 0.6667, 0.1659], ["Ga", 0.3333, 1.0, 0.1659], ["Ga", 0.1667, 0.1667, 0.1659], ["Ga", 0.3333, 0.5, 0.1659], ["Ga", 0.5, 0.8333, 0.1659], ["Ga", 0.5, 0.3333, 0.1659], ["Ga", 0.6667, 0.6667, 0.1659], ["Ga", 0.8333, 1.0, 0.1659], ["Ga", 0.6667, 0.1667, 0.1659], ["Ga", 0.8333, 0.5, 0.1659], ["Ga", 0.0, 0.8333, 0.1659], ["Ga", 1.0, 0.3333, 0.1659], ["N", 0.0, 0.5, 0.1796], ["N", 0.1667, 0.8333, 0.1796], ["N", 0.0, 0.0, 0.1796], ["N", 0.1667, 0.3333, 0.1796], ["N", 0.3333, 0.6667, 0.1796], ["N", 0.3333, 0.1667, 0.1796], ["N", 0.5, 0.5, 0.1796], ["N", 0.6667, 0.8333, 0.1796], ["N", 0.5, 0.0, 0.1796], ["N", 0.6667, 0.3333, 0.1796], ["N", 0.8333, 0.6667, 0.1796], ["N", 0.8333, 0.1667, 0.1796], ["Ga", 0.0, 0.5, 0.2213], ["Ga", 0.1667, 0.8333, 0.2213], ["Ga", 0.0, 0.0, 0.2213], ["Ga", 0.1667, 0.3333, 0.2213], ["Ga", 0.3333, 0.6667, 0.2213], ["Ga", 0.3333, 0.1667, 0.2213], ["Ga", 0.5, 0.5, 0.2213], ["Ga", 0.6667, 0.8333, 0.2213], ["Ga", 0.5, 0.0, 0.2213], ["Ga", 0.6667, 0.3333, 0.2213], ["Ga", 0.8333, 0.6667, 0.2213], ["Ga", 0.8333, 0.1667, 0.2213], ["N", 0.1667, 0.6667, 0.2349], ["N", 0.3333, 1.0, 0.2349], ["N", 0.1667, 0.1667, 0.2349], ["N", 0.3333, 0.5, 0.2349], ["N", 0.5, 0.8333, 0.2349], ["N", 0.5, 0.3333, 0.2349], ["N", 0.6667, 0.6667, 0.2349], ["N", 0.8333, 1.0, 0.2349], ["N", 0.6667, 0.1667, 0.2349], ["N", 0.8333, 0.5, 0.2349], ["N", 0.0, 0.8333, 0.2349], ["N", 1.0, 0.3333, 0.2349], ["H", 0.3333, 1.0, 0.2566], ["H", 0.1667, 0.1667, 0.2566], ["H", 0.3333, 0.5, 0.2566], ["H", 0.5, 0.8333, 0.2566], ["H", 0.6667, 0.6667, 0.2566], ["H", 0.6667, 0.1667, 0.2566], ["H", 0.8333, 0.5, 0.2566], ["H", 0.0, 0.8333, 0.2566], ["H", 1.0, 0.3333, 0.2566], ["O", 0.7077, 0.5516, 0.7994], ["N", 0.0211, 0.5094, 0.9604], ["O", 0.9942, 0.679, 0.791], ["N", 0.6673, 0.3412, 0.6368], ["Zr", 0.5232, 0.4888, 0.8165], ["O", 0.3202, 0.6675, 0.6386], ["Zr", 0.9765, 0.303, 0.765], ["Sc", 0.8097, 0.4848, 0.6642], ["O", 0.9596, 0.684, 0.8523], ["O", 0.4911, 0.6549, 0.9142], ["O", 0.0748, 0.288, 0.8575], ["O", 0.8351, 0.1666, 0.6375], ["O", 0.1417, 0.9782, 0.6883], ["O", 0.8161, 0.6481, 0.9611], ["Zr", 0.5071, 0.8386, 0.6643], ["O", 0.1872, 0.6002, 0.8536], ["Sc", 0.6582, 0.1677, 0.6553], ["Zr", 0.9681, 0.8011, 0.7144], ["N", 0.3268, 0.1531, 0.6364], ["O", 0.8154, 0.3724, 0.7995], ["O", 0.4881, 0.044, 0.9312], ["O", 0.5051, 0.0504, 0.7424], ["O", 0.2133, 0.6482, 0.8001], ["Sc", 0.3345, 0.9813, 0.8953], ["Zr", 0.6608, 0.6513, 0.9353], ["O", 0.9987, 0.1759, 0.9097], ["O", 0.847, 0.1684, 0.9603], ["Zr", 0.8638, 0.9928, 0.9319], ["Sc", 0.806, 0.5064, 0.7677], ["Zr", 0.0015, 0.1415, 0.8222], ["O", 0.4889, 0.6619, 0.684], ["O", 0.823, 0.6608, 0.6374], ["O", 0.8434, 0.8257, 0.6834], ["Sc", 0.9944, 0.8426, 0.6526], ["O", 0.4975, 0.1772, 0.6847], ["O", 0.021, 0.6836, 0.9172], ["Sc", 0.6833, 0.1578, 0.7162], ["N", 0.5059, 0.509, 0.96], ["O", 0.6422, 0.4861, 0.6847], ["Sc", 0.472, 0.1763, 0.7691], ["Zr", 0.726, 0.185, 0.8192], ["O", 0.1762, 0.3358, 0.9618], ["N", 0.2262, 0.9396, 0.7994], ["O", 0.631, 0.3368, 0.7468], ["O", 0.676, 0.84, 0.9584], ["O", 0.3261, 0.72, 0.743], ["O", 0.696, 0.3327, 0.9598], ["O", 0.4858, 0.9902, 0.6372], ["Sc", 0.1655, 0.184, 0.8831], ["O", 0.4863, 0.5007, 0.6376], ["O", 0.8359, 0.8251, 0.9096], ["N", 0.6542, 0.0104, 0.6857], ["O", 0.9935, 0.6776, 0.6829], ["Zr", 0.5307, 0.3599, 0.8872], ["O", 0.6524, 0.8185, 0.759], ["Sc", 0.5075, 0.8658, 0.9301], ["O", 0.1914, 0.503, 0.9167], ["Zr", 0.1553, 0.6595, 0.6635], ["Zr", 0.328, 0.6154, 0.8834], ["N", 0.3393, 0.785, 0.9039], ["O", 0.1439, 0.8258, 0.74], ["Zr", 0.1534, 0.1623, 0.7088], ["Zr", 0.1458, 0.7493, 0.8293], ["O", 0.0053, 0.1654, 0.6847], ["O", 0.9926, 0.0035, 0.9615], ["O", 0.9765, 0.4774, 0.7519], ["Sc", 0.3413, 0.8912, 0.7257], ["O", 0.1502, 0.9925, 0.8983], ["Zr", 0.0211, 0.3455, 0.9398], ["N", 0.8444, 0.1349, 0.7915], ["O", 0.9918, 0.5016, 0.6389], ["N", 0.6098, 0.452, 0.8508], ["N", 0.2749, 0.9042, 0.8549], ["N", 0.3464, 0.3489, 0.898], ["O", 0.9511, 0.9681, 0.7949], ["O", 0.8352, 0.1459, 0.7371], ["O", 0.1605, 0.357, 0.6374], ["O", 0.1568, 0.5001, 0.6833], ["Sc", 0.0524, 0.8756, 0.7772], ["O", 0.3295, 0.3219, 0.6879], ["Sc", 0.5034, 0.3585, 0.7164], ["Zr", 0.4656, 0.6559, 0.7525], ["O", 0.7032, 0.0191, 0.914], ["Sc", 0.1817, 0.6792, 0.9349], ["Sc", 0.831, 0.0002, 0.6637], ["O", 0.1248, 0.2779, 0.7404], ["Sc", 0.6548, 0.6623, 0.6631], ["N", 0.3324, 0.8058, 0.97], ["Sc", 0.9958, 0.324, 0.6637], ["Sc", 0.6886, 0.1782, 0.9351], ["Sc", 0.8016, 0.498, 0.8345], ["Sc", 0.3225, 0.0151, 0.6621], ["O", 0.3188, 0.8323, 0.6846], ["O", 0.8107, 0.315, 0.6842], ["N", 0.1224, 0.319, 0.7969], ["Sc", 0.3427, 0.4468, 0.9341], ["O", 0.7921, 0.3171, 0.8538], ["O", 0.4094, 0.295, 0.7979], ["Zr", 0.834, 0.9853, 0.7617], ["N", 0.3951, 0.5447, 0.7887], ["O", 0.9703, 0.9877, 0.6351], ["O", 0.8489, 0.6727, 0.7428], ["Zr", 0.3307, 0.0759, 0.831], ["Sc", 0.4839, 0.3211, 0.6544], ["Sc", 0.2945, 0.3384, 0.7677], ["O", 0.3302, 0.1975, 0.7411], ["O", 0.1619, 0.8277, 0.6368], ["Sc", 0.133, 0.6593, 0.7634], ["O", 0.1681, 0.1186, 0.8419], ["N", 0.6594, 0.8328, 0.6399], ["Sc", 0.3201, 0.4842, 0.6647], ["O", 0.8581, 0.3346, 0.9138], ["O", 0.4035, 0.553, 0.847], ["O", 0.995, 0.9768, 0.7375], ["O", 0.8157, 0.0896, 0.8462], ["O", 0.5278, 0.1289, 0.809], ["Sc", 0.8502, 0.5114, 0.937], ["Zr", 0.2374, 0.5029, 0.8204], ["Sc", 0.9905, 0.8004, 0.89], ["O", 0.6934, 0.5096, 0.9122], ["O", 0.4469, 0.4804, 0.7374], ["O", 0.4528, 0.1626, 0.8748], ["Sc", 0.8877, 0.2297, 0.8769]]}, "definitions": "The barrier for holes is the channel's valence edge less the insulator's, and that for electrons is the insulator's conduction edge less the channel's. By our own rule, the glass's valence edge passes over one filled level for every 20 anions, which in oxides usually puts it 0.2 to 0.7 eV under the highest, and with nitrogen can put it further. Its conduction edge passes over up to as many empty levels that are spread over fewer than ten atoms.", "run_times": ["r²SCAN and HSE06 on the channel's crystal (4 atoms): 11 s on 16 vCPUs (Intel Xeon).", "melt, quench and vibrations of the glass with PET-MAD, 6 runs (107 atoms): 2,643 to 2,856 s each on 4 vCPUs (AMD EPYC).", "r²SCAN relaxation of the glass in the DFT code, 6 runs (107 atoms): 158 to 293 s each on 16 vCPUs (Intel Xeon).", "levels of the glass in the DFT code, once with HSE06 and twice with dielectric-dependent PBE0, 6 runs (107 atoms): 425 to 522 s each on 16 vCPUs (Intel Xeon).", "melt and quench of the insulator on the channel with PET-MAD, 10 runs (291 atoms): 739 to 2,515 s each on 16 vCPUs (AMD EPYC, Intel Xeon).", "r²SCAN relaxation of the stack in the DFT code, 10 runs (381 atoms): 373 to 883 s each on 16 vCPUs (Intel Xeon)."]}